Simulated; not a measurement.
{"material": "MoC", "space_group": "P-6m2 (187)", "method": "Plane-wave PAW DFT in our DFT code, on a perfect, fully ordered crystal, which may really be disordered, or stable only at another pressure or temperature. The main method, r²SCAN, relaxed it at 0 K within its space group, and searched its primitive cell for a lower electronic or magnetic state. Its Fermi surface is in r²SCAN, PBEsol, LAK (the meta-GGA of Lebeda, Aschebrock and Kümmel), HSE06 and r²SCAN with spin–orbit coupling, all from that structure and any moments, with no further search. Spin–orbit coupling is left out unless it's named. The interpolated bands were cut into sheets at a row of energies, for a thermal mean at 295 K, and Chambers's formula was summed over the electrons' semiclassical orbits on them, without magnetic breakdown. Except in any section on phonons, the scattering isn't calculated. Every state is assumed to have either the same mean free path λ or the same relaxation time, whose size then cancels from the weak-field Hall coefficient.", "definitions": "The Hall tensor R is that of E = (R B) × J, and is negative for electrons. Its mean is a third of its trace. The Hall density is 1/|eR|, from that mean, and counts the carriers only for a single round pocket. ρλ is the resistivity times an equal path, and its mean is that of the mean conductivity. The Hall mobility is the size of the mean R over the mean resistivity, so in an anisotropic metal it mixes directions. It's left out where the anisotropy is extreme, or puts it above the mobility for every choice of axes. The ballistic conductance is per area of the named plane. x lies along a, y in the plane of a and b, and z at right angles to both.", "tests": "Our tests, as shares of a Hall tensor's largest component (or of 0.5e-10 m³/C, if that is more), for assumed scattering: in the main method, finer meshes and sheets moved about 4,000 metals' tensors at 0 K by a median 0.3%, about one in 100 by over 10%, and the worst by 56%. Our own sum over the triangles stands in for the orbits where the usual sheets failed, where ρλ differs over tenfold between directions, or where the tensors at 0 and 295 K lie very far apart. In PBEsol, VASP with BoltzTraP2 repeated 131 cells of up to 8 atoms within a median 2.5% for equal paths and 5% for equal times, though a tenth were over about 20% off, and the worst 73%. The finer settings moved the mean transverse magnetoresistance at 100 T nm by a median 0.3% of itself and up to 20%, where it's over 0.001%. HSE06's k-mesh is twice as coarse as the others', and neither it nor the phonons' meshes were tested.", "lab_check": "Our Hall coefficients missed their lab check, which was fixed beforehand for equal paths. In 15 nonmagnetic compounds at room temperature, two of them silicides and none an aluminide, the main method's differed from the measured ones by a median 59%, with one sign wrong, and 5 of 14 elements' signs were wrong too. For equal times the compounds' differed by 57%, with no sign wrong. With the phonons' own scattering they differed by 39%, with no sign wrong, in the 14 that gave a value. Most of the measurements are of films or were read off figures, and three doubtful ones were left out. Other studies of three of our worst misses, which we looked for only afterwards, differ from those used by up to tenfold and lie nearer to ours, so these figures may overstate our errors up to twofold.", "with_the_phonons'_scattering": {"method": "The linearised Boltzmann equation was solved at 295 K, at each functional's own 0 K lattice and without spin–orbit coupling, with harmonic phonons and their couplings from density-functional perturbation theory. It leaves out thermal expansion, anharmonicity, defects and all other scattering. The mean free path is ρλ over the resistivity, averaged over three axes.", "by_method": {"r²SCAN": {"Hall_coefficient_1e-10_m3_C": {"field along a": 5.81, "field along c": 8.89, "mean": 6.83}, "resistivity_uohm_cm": {"along a": 7.6, "along c": 9.85, "mean": 8.23}, "mean_free_path_nm": 21.0, "Hall_mobility_cm2_V_s": 83.0, "cell_lengths_A": [2.911, 2.911, 2.817]}, "PBEsol": {"Hall_coefficient_1e-10_m3_C": {"field along a": 5.01, "field along c": 7.79, "mean": 5.94}, "resistivity_uohm_cm": {"along a": 6.95, "along c": 8.44, "mean": 7.38}, "mean_free_path_nm": 21.8, "Hall_mobility_cm2_V_s": 80.0, "cell_lengths_A": [2.892, 2.892, 2.805]}, "RPBE": {"Hall_coefficient_1e-10_m3_C": {"field along a": 5.35, "field along c": 8.19, "mean": 6.3}, "resistivity_uohm_cm": {"along a": 8.03, "along c": 9.97, "mean": 8.59}, "mean_free_path_nm": 19.5, "Hall_mobility_cm2_V_s": 73.0, "cell_lengths_A": [2.928, 2.928, 2.834]}}, "the_resistivity's_lab_check": "This method missed its lab check. At room temperature the main method differed from the measured phonon-limited resistivities of 10 compounds by a factor of 1.6 on average (7 too low). Studies of one compound can differ by 70%. It differed from 16 less certain values, most of which include defects' resistance, by a factor of 1.9 on average (15 too low)."}, "Hall_coefficient_at_295_K_for_assumed_scattering_1e-10_m3_C": {"r²SCAN": {"equal_mean_free_paths": {"field along a": 4.17, "field along c": 5.52, "mean": 4.62}, "equal_relaxation_times": {"field along a": 5.74, "field along c": 8.1, "mean": 6.52}}, "PBEsol": {"equal_mean_free_paths": {"field along a": 3.91, "field along c": 5.02, "mean": 4.28}, "equal_relaxation_times": {"field along a": 5.24, "field along c": 7.34, "mean": 5.94}}, "LAK": {"equal_mean_free_paths": {"field along a": 4.47, "field along c": 6.03, "mean": 4.99}, "equal_relaxation_times": {"field along a": 6.26, "field along c": 8.92, "mean": 7.15}}, "HSE06": {"equal_mean_free_paths": {"field along a": 5.26, "field along c": 7.27, "mean": 5.93}, "equal_relaxation_times": {"field along a": 7.04, "field along c": 10.4, "mean": 8.16}}, "r²SCAN with spin–orbit coupling": {"equal_mean_free_paths": {"field along a": 4.21, "field along c": 5.53, "mean": 4.65}, "equal_relaxation_times": {"field along a": 5.79, "field along c": 8.16, "mean": 6.58}}}, "its_mean_for_equal_paths": {"sign": "All 5 methods with a value have it positive, though they share that assumption.", "range_across_methods_1e-10_m3_C": 1.65, "as_percent_of_their_mean_size": 34.0}, "from_that_mean": {"r²SCAN": {"sign": "as of holes", "Hall_density_1e22_per_cm3": 1.35, "Hall_density_per_atom": 0.14, "Hall_mobility_for_each_nm_of_path_cm2_V_s": 2.68}, "PBEsol": {"sign": "as of holes", "Hall_density_1e22_per_cm3": 1.46, "Hall_density_per_atom": 0.151, "Hall_mobility_for_each_nm_of_path_cm2_V_s": 2.61}, "LAK": {"sign": "as of holes", "Hall_density_1e22_per_cm3": 1.25, "Hall_density_per_atom": 0.129, "Hall_mobility_for_each_nm_of_path_cm2_V_s": 2.75}, "HSE06": {"sign": "as of holes", "Hall_density_1e22_per_cm3": 1.05, "Hall_density_per_atom": 0.109, "Hall_mobility_for_each_nm_of_path_cm2_V_s": 2.97}, "r²SCAN with spin–orbit coupling": {"sign": "as of holes", "Hall_density_1e22_per_cm3": 1.34, "Hall_density_per_atom": 0.139, "Hall_mobility_for_each_nm_of_path_cm2_V_s": 2.68}}, "by_band_in_r²SCAN_for_equal_paths": {"about": "The bands near the Fermi level, upwards in energy, but for those with next to no part. Two that a screw axis sticks together on a face of the zone count as one.", "bands": [{"percent_of_the_conductivity": 65.0, "part_of_the_mean_Hall_coefficient_1e-10_m3_C": 6.53}, {"percent_of_the_conductivity": 35.0, "part_of_the_mean_Hall_coefficient_1e-10_m3_C": -1.91}]}, "magnetoresistance": {"about": "The rise of the resistivity in a field, in % and to no finer than 0.001, for equal paths. It depends only on the field times the path. A mean is over fields and currents along x, y and z. These values have no lab check.", "transverse_mean": {"r²SCAN": {"100 T nm": 0.39, "1000 T nm": 25.0}, "PBEsol": {"100 T nm": 0.4, "1000 T nm": 25.0}, "LAK": {"100 T nm": 0.39, "1000 T nm": 26.0}, "HSE06": {"100 T nm": 0.4, "1000 T nm": 28.0}, "r²SCAN with spin–orbit coupling": {"100 T nm": 0.4, "1000 T nm": 25.0}}, "longitudinal_mean": {"r²SCAN": {"100 T nm": 0.023, "1000 T nm": 0.71}, "PBEsol": {"100 T nm": 0.027, "1000 T nm": 0.82}, "LAK": {"100 T nm": 0.02, "1000 T nm": 0.62}, "HSE06": {"100 T nm": 0.019, "1000 T nm": 0.57}, "r²SCAN with spin–orbit coupling": {"100 T nm": 0.025, "1000 T nm": 0.77}}, "in_r²SCAN_at_100_T_nm": {"field along x": {"current along x": 0.031, "current along y": 0.24, "current along z": 0.62}, "field along y": {"current along x": 0.24, "current along y": 0.031, "current along z": 0.62}, "field along z": {"current along x": 0.32, "current along y": 0.32, "current along z": 0.006}}}, "Fermi_surface": {"r²SCAN": {"rho_lambda_1e-16_ohm_m2": {"along a": 16.0, "along c": 20.5, "mean": 17.3}, "mean_speed_1e5_m_s": 6.12, "ballistic_conductance_1e15_S_m2": {"(0001)": 0.337, "(10-10)": 0.437, "(11-20)": 0.44, "(10-11)": 0.441}}, "PBEsol": {"rho_lambda_1e-16_ohm_m2": {"along a": 15.4, "along c": 18.9, "mean": 16.4}, "mean_speed_1e5_m_s": 5.93, "ballistic_conductance_1e15_S_m2": {"(0001)": 0.362, "(10-10)": 0.455, "(11-20)": 0.458, "(10-11)": 0.466}}, "LAK": {"rho_lambda_1e-16_ohm_m2": {"along a": 16.7, "along c": 22.0, "mean": 18.1}, "mean_speed_1e5_m_s": 6.06, "ballistic_conductance_1e15_S_m2": {"(0001)": 0.317, "(10-10)": 0.419, "(11-20)": 0.421, "(10-11)": 0.419}}, "HSE06": {"rho_lambda_1e-16_ohm_m2": {"along a": 18.5, "along c": 23.8, "mean": 20.0}, "mean_speed_1e5_m_s": 6.58, "ballistic_conductance_1e15_S_m2": {"(0001)": 0.291, "(10-10)": 0.38, "(11-20)": 0.382, "(10-11)": 0.381}}, "r²SCAN with spin–orbit coupling": {"rho_lambda_1e-16_ohm_m2": {"along a": 16.1, "along c": 20.6, "mean": 17.4}, "mean_speed_1e5_m_s": 6.09, "ballistic_conductance_1e15_S_m2": {"(0001)": 0.336, "(10-10)": 0.435, "(11-20)": 0.438, "(10-11)": 0.439}}}, "at_0_K": {"Hall_coefficient_1e-10_m3_C": {"r²SCAN": {"equal_mean_free_paths": {"field along a": 4.18, "field along c": 5.54, "mean": 4.63}, "equal_relaxation_times": {"field along a": 5.76, "field along c": 8.14, "mean": 6.56}}}, "largest_change_of_a_component_with_finer_meshes_and_sheets_in_r²SCAN": {"equal_mean_free_paths": {"1e-10_m3_C": 0.007, "percent_of_the_largest_component": 0.1}, "equal_relaxation_times": {"1e-10_m3_C": 0.006, "percent_of_the_largest_component": 0.1}}}, "copper_calculated_likewise": {"Hall_coefficient_at_295_K_1e-10_m3_C": {"with_the_phonons'_scattering": {"r²SCAN": -0.399, "PBEsol": -0.389, "RPBE": -0.477}, "equal_mean_free_paths": {"r²SCAN": -0.357, "PBEsol": -0.358, "LAK": -0.35, "HSE06": -0.375}, "equal_relaxation_times": {"r²SCAN": -0.452, "PBEsol": -0.453, "LAK": -0.444, "HSE06": -0.472}}, "transverse_magnetoresistance_at_100_T_nm_percent": {"r²SCAN": 0.027, "PBEsol": 0.027, "LAK": 0.027, "HSE06": 0.028}}, "structure_in_r²SCAN": {"conventional_cell": {"lengths_A": [2.9114, 2.9114, 2.8172], "angles_deg": [90.0, 90.0, 120.0]}, "primitive_vectors_A": [[2.9114, 0.0, 0.0], [-1.4557, 2.5214, 0.0], [0.0, 0.0, 2.8172]], "fractional_sites": [["Mo", 0.0, 0.0, 0.0], ["C", 0.3333, 0.6667, 0.5]]}, "run_times": ["r²SCAN relaxation of the crystal, with a search for lower electronic states, in our DFT code (2 atoms): 20 s on 32 vCPUs (AMD EPYC).", "r²SCAN Fermi sheets at 295 K, with their orbits in a magnetic field, in our DFT code (2 atoms): 18 s on 16 vCPUs (AMD EPYC).", "r²SCAN Fermi sheets at 0 K, with their orbits in a magnetic field, in our DFT code, 2 runs (2 atoms): 20 to 21 s each on 16 vCPUs (Intel Xeon).", "PBEsol Fermi sheets at 295 K, with their orbits in a magnetic field, in our DFT code (2 atoms): 32 s on 16 vCPUs (AMD EPYC).", "LAK Fermi sheets at 295 K, with their orbits in a magnetic field, in our DFT code (2 atoms): 21 s on 16 vCPUs (Intel Xeon).", "HSE06 Fermi sheets at 295 K, with their orbits in a magnetic field, in our DFT code (2 atoms): 15 s on 16 vCPUs (AMD EPYC).", "r²SCAN with spin–orbit coupling Fermi sheets at 295 K, with their orbits in a magnetic field, in our DFT code (2 atoms): 74 s on 16 vCPUs (AMD EPYC 9755).", "r²SCAN phonons and their Hall coefficient, in our DFT code (2 atoms): 268 s on 32 vCPUs (AMD EPYC 9755).", "PBEsol relaxation of the crystal, with a search for lower electronic states, in our DFT code (2 atoms): 18 s on 32 vCPUs (AMD EPYC).", "PBEsol phonons and their Hall coefficient, in our DFT code (2 atoms): 110 s on 32 vCPUs (AMD EPYC).", "RPBE relaxation of the crystal, with a search for lower electronic states, in our DFT code (2 atoms): 100 s on 32 vCPUs (Intel Xeon).", "RPBE phonons and their Hall coefficient, in our DFT code (2 atoms): 229 s on 32 vCPUs (Intel Xeon)."]}